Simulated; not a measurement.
{"formula": "MoAl5", "space_group": "R-3c", "property": "optical response and colour of a metal", "method": {"name": "r²SCAN", "program": "dft", "known_error": "In our tests on 21 metals, its reflectance near 633 nm missed the measured one by 4 percentage points in the median, but by 19 to 28 in copper, TiN and AuAl₂, and in an earlier test by 38 in VN."}, "notes": ["The spectrum is that of independent particles, without local fields or spin–orbit coupling. The free electrons' damping isn't calculated, but taken as 0.1 eV. The transitions between bands are smeared by 0.1 eV, and their lifetimes, which would smooth peaks and dips, are left out.", "A reflectance is a flat surface's at normal incidence, and the colour is that of its mirror reflection in daylight. They and ε are means over polarisations. The film is free-standing and has that mean ε, and the sunlight is AM1.5G. The sphere is far smaller than the wavelength, and a value for a range is a mean over photon energy. The dip is the lowest clear local minimum from 390 to 750 nm, and its place is only rough.", "The lowest plasmon is taken as the first energy at which ε₁ rises through zero with an ε₂ under 2, or under 5 if that zero is sharp. The strongest peak of energy loss can lie far higher. Over 8 eV ε₁ often grazes zero, so the plasmon can be many eV wide, and another zero could have counted. Its energy hasn't been tested against measurement.", "The remaining notes are on the crystal's structure and ground state.", "A real form can lie above another if it is made at high pressure or temperature. DFT can also misrank two forms, as r²SCAN puts rutile above anatase, and hcp Co above bcc."], "caution": "The crystal's structure or ground state is in some doubt; see the notes after the results.", "structure": {"cell": {"a": 4.904, "c": 26.195}, "sites": [["Mo", "6b", 0, 0, 0], ["Al", "12c", 0, 0, 0.169], ["Al", "18e", 0.344, 0, 0.25]], "relaxed_in": "r²SCAN", "starting_structure": "a measured one from the Crystallography Open Database"}, "values": {"unscreened_plasma_energy_of_free_electrons_eV": 3.97, "least_unscreened_plasma_energy_over_polarisations_eV": 3.87, "polarisation_of_plasmon_and_onset": "none, as they are those of the mean ε", "lowest_plasmon_eV": 18.12, "interband_onset_eV": null, "reflectance_percent": {"450 nm": 52, "550 nm": 53, "633 nm": 54, "650 nm": 55}, "permittivity_at_633_nm": {"ε1": 11, "ε2": 27}, "dip_in_reflectance": {"wavelength_nm": 520, "reflectance_percent": 52}, "interband_ε2": {"0.5 eV": 5.6, "0.75 eV": 6.8, "1 eV": 25, "1.25 eV": 23, "1.5 eV": 30, "2 eV": 27, "3 eV": 25, "5 eV": 15}, "colour_CIELAB": {"L*": 78, "a*": 1, "b*": 1, "C*": 1}, "sunlight_absorbed_by_an_opaque_piece_percent": 46, "daylight_through_a_10_nm_film_percent": 17, "width_of_hyperbolic_range_eV": 0.0, "absorption_of_a_small_sphere_in_water_um2_per_um3": {"400 to 700 nm": 8.1, "700 to 1350 nm": 2.7}, "mean_interband_ε2_from_800_to_2500_nm": 19}, "ground_state": {"method": "r²SCAN", "program": "dft", "energy_above_hull_meV_per_atom": 8, "magnetic_order": "none"}, "notes_on_the_results": {"notes": ["The free electrons' plasma energy is 3.97 eV (3.9 across c and 4.2 along c). The mean ε₁ first rises through zero at 0.64 eV, but with an ε₂ of 12 that is too damped to count as a plasmon. The lowest zero that is sharp, or has little loss, is the plasmon at 18.12 eV.", "Up to 8 eV, the mean ε₂ of the transitions between bands has local peaks of 36 at 1.7 eV and 35 at 3.8 eV. It is already over 1 at 0.3 eV, the lowest energy that is looked at, so no onset is given. A clear window, in which it stays under 1 just above the plasmon, is looked for only where the plasmon lies under 5 eV.", "At 633 nm, depending on the polarisation, it reflects 53% across c and 57% along c, a contrast of 4 points.", "Between 0.5 and 5 eV, a small sphere of it in water absorbs with its most prominent peak at 0.63 eV, where its cross-section for each volume is 5.9 μm² per μm³ and ε is −2.4 + 9.3i for the polarisation that absorbs most. By 5 eV that cross-section has risen further, to 24. The sphere's plasmon needs ε₁ near −3.5 and a small ε₂.", "From 3.76 eV to 3.82 eV, ε₁ is negative for one polarisation and positive for another. But to count as hyperbolic it has to be larger in size than ε₂ in both, and no such range is 0.05 eV wide. Within that stretch it comes nearest at 3.78 eV, where ε is −1.5 + 38i across c and 1.3 + 29i along c.", "The remaining notes are on the crystal's structure and ground state.", "The crystal lies 8 meV per atom above another structure of this formula, a measured one (COD 1522874) in space group P6_322."]}, "run_times": {"this_property": ["r²SCAN single point with independent-particle optics (12 atoms, 392 k-points, 66 empty bands): 4.0 min on 4 vCPUs (AMD EPYC)."]}}